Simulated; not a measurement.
{"formula": "Ge2SiO6", "space_group": "C2/c", "property": "Seebeck coefficient against doping and temperature", "of": {"carriers": "holes"}, "method": {"name": "Boltzmann equation at a constant relaxation time, on r²SCAN's bands with spin–orbit coupling", "program": "The DFT code and BoltzTraP2 26.3.1"}, "notes": ["BoltzTraP2 interpolated the bands from 120 k-points that symmetry leaves distinct, and misses further points near the edges by about 2 meV.", "Each mass is that of one parabolic band with as many holes and the same conductivity or Seebeck coefficient.", "While one sign of carrier conducts, the coefficient depends on how the relaxation time changes with energy, and not on its length. The second set of values has scattering in proportion to the density of states, which in doped crystals missed measurements by more, nearly always falling short, and sometimes had the wrong sign.", "Doping only moves the Fermi level in the static crystal's bands, which is crude at 10²¹ per cm³. Phonon drag and polarons are left out, and whether the crystal can be so doped or so heated isn't calculated.", "The remaining notes are on the crystal's structure and ground state.", "The crystal's structure is within 0.1 Å of space group Ibam.", "The gap in r²SCAN is typically 20 to 30% too narrow, by our tests."], "caution": "Some of these results are doubtful; see the notes after them.", "structure": {"cell": {"a": 10.689, "b": 11.198, "c": 5.162, "beta": 118.77}, "sites": [["Ge", "8f", 0.2495, 0.0839, 0.378], ["Si", "4e", 0, 0.2509, 0.25], ["O", "8f", 0.0983, 0.3329, 0.537], ["O", "8f", 0.0989, 0.169, 0.1604], ["O", "8f", 0.2485, 0.0496, 0.7076]], "relaxed_in": "r²SCAN", "starting_structure": "a calculated one from the Alexandria database"}, "values": {"net_doping_per_cm3": [1e+18, 1e+19, 1e+20, 1e+21], "seebeck_coefficient_microvolt_per_K": {"300 K": [764, 565, 367, 172], "600 K": [801, 602, 404, 201], "900 K": [819, 620, 422, 220]}, "seebeck_coefficient_with_scattering_by_density_of_states_microvolt_per_K": {"300 K": [750, 552, 357, 186], "600 K": [809, 611, 412, 211], "900 K": [820, 622, 423, 220]}, "seebeck_coefficient_by_axis_microvolt_per_K": {"best conducting": {"300 K": [774, 576, 378, 180], "600 K": [804, 606, 407, 202], "900 K": [817, 618, 420, 216]}, "second": {"300 K": [692, 493, 295, 97], "600 K": [767, 568, 371, 182], "900 K": [841, 643, 446, 258]}, "third": {"300 K": [696, 497, 298, 89], "600 K": [760, 562, 364, 173], "900 K": [848, 650, 453, 270]}}, "conductivity_over_relaxation_time_1e18_per_ohm_m_s": {"300 K": [0.0059, 0.059, 0.59, 5.8], "600 K": [0.0052, 0.052, 0.52, 5.1], "900 K": [0.0044, 0.044, 0.44, 4.2]}, "conductivity_over_relaxation_time_by_axis_1e18_per_ohm_m_s": {"best conducting": {"300 K": [0.015, 0.15, 1.5, 16], "600 K": [0.014, 0.14, 1.4, 14], "900 K": [0.012, 0.12, 1.2, 12]}, "second": {"300 K": [0.0013, 0.013, 0.12, 0.87], "600 K": [0.0007, 0.007, 0.069, 0.58], "900 K": [0.00058, 0.0058, 0.057, 0.54]}, "third": {"300 K": [0.001, 0.01, 0.1, 0.75], "600 K": [0.00056, 0.0056, 0.055, 0.45], "900 K": [0.00046, 0.0046, 0.046, 0.42]}}, "fermi_level_below_the_valence_band_top_eV": {"300 K": [-0.17, -0.11, -0.05, 0.03], "600 K": [-0.38, -0.26, -0.14, -0.01], "900 K": [-0.61, -0.43, -0.25, -0.06]}, "conductivity_mass_in_electron_masses": {"300 K": [4.8, 4.8, 4.8, 4.9], "600 K": [5.4, 5.4, 5.4, 5.6], "900 K": [6.3, 6.3, 6.4, 6.6]}, "seebeck_mass_in_electron_masses": {"300 K": [8.1, 8.1, 8.1, 7.5], "600 K": [5.4, 5.4, 5.4, 4.8], "900 K": [4.1, 4.1, 4.1, 3.8]}, "highest_power_factor_over_relaxation_time_1e10_W_per_m_K2_s": {"300 K": 17, "600 K": 20, "900 K": 21}, "doping_at_that_power_factor_per_cm3": {"300 K": 1e+21, "600 K": 1e+21, "900 K": 1e+21}, "seebeck_coefficient_at_that_power_factor_microvolt_per_K": {"300 K": 175, "600 K": 201, "900 K": 220}, "gap_of_these_bands_eV": 4.66}, "ground_state": {"method": "r²SCAN", "program": "dft", "energy_above_hull_meV_per_atom": 76, "magnetic_order": "none"}, "notes_on_the_results": {"notes": ["The bands have a gap of 4.66 eV, against a gap of 4.66 eV without spin–orbit coupling.", "Within 0.3 eV of their top, the valence bands have maxima at the zone-boundary point k = (0, 1, 0) (one valley). Here k is in the reciprocal axes of the conventional cell. Valleys with a barrier of under 15 meV between them count as one.", "The values without an axis are for grains of all orientations side by side. In so low a symmetry the axes are the conductivity's principal ones, which are found anew at each doping and temperature. It can conduct under 5% as well along the second and along the third as it does at best, so the coefficient there is of little use.", "The highest power factor is sought among the dopings of 10¹⁷ to 10²¹ per cm³ that give the coefficient the carriers' own sign, and leave the Fermi level within 0.5 eV of the gap. At 600 and 900 K it is still rising at one of those limits."], "on_the_method": {"known_error": "In our only tests with gaps over 1 eV in r²SCAN, on three oxides and TiCoSb, whose gaps reach 2.2 eV, it fell short of all 14 measured coefficients, typically by a third."}}, "run_times": {"this_property": ["r²SCAN+SOC single point with band energies, 3 runs (18 atoms, 45 k-points): from 17 s (bands at 19 k-points) to 40 s (bands at 91 k-points) on 16 vCPUs (AMD EPYC), summing to 82 s.", "BoltzTraP2, band interpolation and Boltzmann transport (18 atoms, 14 bands, 120 irreducible k-points): 7 s on 4 vCPUs (Intel Xeon).", "BoltzTraP2, band interpolation and search for valleys (18 atoms, 14 bands, 120 irreducible k-points): 2 s on 4 vCPUs (Intel Xeon).", "Together these used 22 vCPU-minutes."]}}